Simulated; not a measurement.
{"formula": "LaWN3", "space_group": "R3c", "property": "lattice thermal conductivity", "of": {"temperature_K": 600}, "method": {"name": "the phonons' Boltzmann equation with three-phonon, four-phonon and isotope scattering, and wave-like tunnelling between branches, on forces from r²SCAN", "program": "The DFT code, phono3py 4.13 and FourPhonon 1.3, with our own scripts for the force constants", "known_error": "In our test of r²SCAN near 300 K on 7 crystals with such strongly damped phonons, it was typically a factor of 1.4 from the measured value, and mostly too low."}, "notes": ["The crystal is taken as perfectly ordered, and any mixing of its elements on one kind of site, as in a solid solution, would usually lower the conductivity, and greatly if their masses differ widely.", "The conductivity is a mean over directions, for the perfect lattice as it is at 0 K, whether or not that survives to this temperature.", "The force constants were fitted to the forces in 142 randomly displaced supercells, with Born charges found by perturbation theory with r²SCAN.", "The strongest bonds set the cubic forces' share, which says little of a loosely held atom.", "The carriers' medians are weighted by the heat that each mode carries, and that of the free path needn't be the product of the other two. These medians follow whichever modes still carry the heat, so more scattering can raise them.", "Branches are counted from the lowest at each wavevector.", "The phonons' mesh has 1,215 wavevectors, and a listed mode's share of the heat is that of all its equivalent wavevectors together. The modes nearest Γ also stand for the longer waves that the mesh misses, so their shares, and those of the lowest frequencies, depend on the mesh.", "Tunnelling between branches is in the conductivity, and is left out of the shares of the heat and of the medians.", "Wavevectors q are in the reciprocal axes of the conventional cell.", "The values leave out spin–orbit coupling.", "The remaining notes are on the crystal's structure and ground state.", "The gap in r²SCAN is typically 20 to 30% too narrow, by our tests."], "caution": "Some of these results are doubtful; see the notes after them.", "structure": {"cell": {"a": 5.681, "c": 13.925}, "sites": [["La", "6a", 0, 0, 0], ["W", "6a", 0, 0, 0.2479], ["N", "18b", 0.0006, 0.4511, 0.0186]], "relaxed_in": "r²SCAN", "starting_structure": "a calculated one from the Materials Project"}, "values": {"conductivity_W_per_m_K": 4.0, "conductivity_by_axis_W_per_m_K": {"a": 4.2, "b": 4.2, "c": 3.6}, "isotopically_pure_conductivity_W_per_m_K": 4.0, "conductivity_in_100_nm_grains_W_per_m_K": 3.5, "conductivity_by_axis_within_one_100_nm_grain_W_per_m_K": {"a": 3.8, "b": 3.8, "c": 3.0}, "frequency_below_which_heat_is_carried_in_100_nm_grains_cm-1": {"50%": 106, "90%": 400}, "percent_of_heat_by_the_lowest_three_branches_in_100_nm_grains": 48, "lattice_thermal_diffusivity_mm2_per_s": 1.4, "isochoric_heat_capacity_MJ_per_m3_K": 2.94, "heat_carriers": {"median_free_path_nm": 5.3, "median_speed_km_per_s": 3.1, "median_lifetime_ps": 2.6, "percent_of_heat_capacity_that_carries_half_the_heat": 3.0}, "frequency_below_which_heat_is_carried_cm-1": {"50%": 84, "90%": 387}, "percent_of_heat_by_frequency_cm-1": {"0 to 50": 26, "50 to 100": 30, "100 to 150": 11, "150 to 200": 6, "200 to 250": 3, "250 to 300": 5, "300 to 350": 7, "350 to 400": 5, "400 to 450": 3, "450 to 500": 1, "over 500": 4}, "percent_of_heat_by_branch": {"1": 17, "2": 18, "3": 20, "4": 2, "5": 2, "6": 2, "7 to 30": 39}, "modes_that_carry_the_most_heat": [{"branch": 3, "at": "q = (1/9, 0, 0)", "equivalent_wavevectors": 6, "frequency_cm-1": 46, "speed_km_per_s": 6.0, "lifetime_ps": 10, "percent_of_heat": 3.5}, {"branch": 3, "at": "q = (1/9, 0, 1/5)", "equivalent_wavevectors": 6, "frequency_cm-1": 56, "speed_km_per_s": 6.0, "lifetime_ps": 10, "percent_of_heat": 2.8}, {"branch": 3, "at": "q = (0, 0, 1/5)", "equivalent_wavevectors": 2, "frequency_cm-1": 28, "speed_km_per_s": 5.9, "lifetime_ps": 40, "percent_of_heat": 2.7}, {"branch": 1, "at": "q = (0, 1/9, 1/5)", "equivalent_wavevectors": 6, "frequency_cm-1": 32, "speed_km_per_s": 3.4, "lifetime_ps": 21, "percent_of_heat": 1.8}, {"branch": 2, "at": "q = (1/9, 0, 0)", "equivalent_wavevectors": 6, "frequency_cm-1": 24, "speed_km_per_s": 3.3, "lifetime_ps": 17, "percent_of_heat": 1.8}, {"branch": 1, "at": "q = (1/9, 0, 0)", "equivalent_wavevectors": 6, "frequency_cm-1": 22, "speed_km_per_s": 3.5, "lifetime_ps": 14, "percent_of_heat": 1.8}, {"branch": 2, "at": "q = (0, 1/9, 1/5)", "equivalent_wavevectors": 6, "frequency_cm-1": 32, "speed_km_per_s": 3.4, "lifetime_ps": 16, "percent_of_heat": 1.4}, {"branch": 2, "at": "q = (1/9, 0, 1/5)", "equivalent_wavevectors": 6, "frequency_cm-1": 28, "speed_km_per_s": 3.2, "lifetime_ps": 17, "percent_of_heat": 1.4}], "heat_capacity_weighted_anharmonic_linewidth_percent_of_frequency": 4.1, "cubic_forces_at_classical_thermal_displacements_percent_of_harmonic": 18, "four_phonon_percent_of_heat_carrying_phonons_scattering": 11, "tunnelling_percent_of_conductivity": 17}, "ground_state": {"method": "r²SCAN", "program": "dft", "energy_above_hull_meV_per_atom": 0, "magnetic_order": "none"}, "notes_on_the_results": {"notes": ["The conductivity would be 11% higher without four-phonon scattering, and unchanged in the relaxation-time approximation.", "Our own correction for the longest sound waves, which phono3py's mesh samples poorly, gives 7% of the conductivity.", "The grains' walls are taken to scatter every phonon. The conductivity in grains includes 0.67 W/(m K) of tunnelling, which was calculated again with the walls' scattering added to the modes' widths. The values by axis within one grain include tunnelling.", "Tunnelling isn't calculated again for the mean values without four-phonon scattering and with one isotope of each element, but is held at 0.68 W/(m K).", "By the fitted force constants, the lowest optical mode at Γ is 94 cm⁻¹, with 85% of its kinetic energy on N and 10% on La; and the lowest mode of the waves that double the cell, at q = (1/2, 0, 1/2), is 76 cm⁻¹, moving the atoms mostly perpendicular to c, with 53% of its kinetic energy on La and 37% on W. A mode can be low because its atoms are heavy, so these shares needn't show which atom is held most loosely.", "At 600 K its phonons are strongly damped. Heat then also shifts their frequencies, which is left out, and can change the value by a third or more.", "A separate calculation of its harmonic spectrum, by frozen waves, found no imaginary mode at its own wavevectors."]}, "run_times": {"this_property": ["Drawing of randomly displaced supercells: 1 s on 4 vCPUs (AMD EPYC).", "r²SCAN single point, 60 runs: from 10 s (50 atoms, 9 k-points) to 24 s (50 atoms, 12 k-points) on 16 vCPUs (AMD EPYC), summing to 12 min.", "r²SCAN single point, 86 runs: from 16 s (30 atoms, 12 k-points) to 36 s (40 atoms, 12 k-points) on 4 vCPUs (AMD EPYC), summing to 37 min.", "r²SCAN DFPT permittivity and Born charges with their ground state (10 atoms, 5×5×5 k-mesh, further k-points of its own for the field's response): 19 s on 16 vCPUs (AMD EPYC).", "phono3py and FourPhonon, phonon Boltzmann transport with three-phonon scattering and randomly sampled four-phonon processes, after a fit of force constants to given forces (10 atoms, 1,215 three-phonon q-points): 2.8 min on 16 vCPUs (Intel Xeon).", "Together these used 6.6 vCPU-hours."]}}